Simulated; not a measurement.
{"formula": "Ti7TaC8", "space_group": "Fm-3m", "property": "barrier to an atom's migration", "of": {"atom": "C", "mechanism": "vacancy", "path": "the easiest"}, "method": {"name": "r²SCAN in a supercell, on paths from nudged elastic bands in the learned potential PET-MAD", "program": "The DFT code, with UPET 0.3.1 and ASE 3.30 for the paths"}, "notes": ["The barrier is the least energy, above the lowest form of one isolated vacancy, at which the hops that were found join into an endless path. The energy to make the vacancy, its binding to other defects, and zero-point motion are left out.", "The supercell has 64 atoms and repeats every 8.7 Å, with the crystal's lattice held. The vacancy is neutral, since the crystal is a metal.", "The potential's own values and the size corrections come from structures that the learned potential PET-MAD relaxed and DFT didn't. The potential was trained on r²SCAN.", "Each energy has its own size correction, for the strain between the defect and its periodic copies, which the potential finds in a cell of 256 atoms.", "An element's sites are numbered in the order in which the structure lists them.", "Fixed settings of the search for hops, unless a run says otherwise: BFGS relaxes the defect's forms to 0.015 eV/Å or for 150 steps, whichever comes first. A band starts with 5 to 9 images between its ends, and has springs of 1 eV/Å² and the improved tangent. FIRE moves it to 0.3 eV/Å or for 25 steps, and then, with its top image climbing and looser limits for the others, to 0.04 eV/Å or for 80 steps. A band that passes a resting place is split there. A top image that hasn't settled is then moved on its own, by BFGS. A hop is given up if its ends relax to other places, if over 0.12 eV/Å is left on its top image, or if an atom jumps over 2.2 Å between images. In a larger cell BFGS relaxes each form and saddle to 0.01 eV/Å or for 110 steps, with a saddle kept from moving along its band. Any band still running 120 minutes into the search is stopped, and so is any relaxation at 180 minutes.", "Fixed settings of DFT's correction of a hop: it takes up to 10 quasi-Newton steps, which start from the potential's force constants and move no atom over 0.2 Å. They end once the next is predicted to change the energy by under 0.02 eV, or 0.06 after the last that is allowed, and that change is added. A saddle whose first forces reach 0.15 eV/Å (rms) is also tested by a step off it, if any step is left.", "The values leave out spin–orbit coupling."], "caution": "Some of these results are doubtful; see the notes after them.", "values": {"barrier_eV": 4.2, "path_crosses_the_crystal": "in all three directions", "hops_calculated_in_DFT": [{"between": "C1 and C2", "length_Å": 3.07, "direction": "along ⟨110⟩", "saddle_above_the_lowest_form_eV": 4.2}, {"between": "C2 and C2", "length_Å": 3.06, "direction": "along ⟨110⟩", "saddle_above_the_lowest_form_eV": 4.55}, {"between": "C2 and C2", "length_Å": 3.09, "direction": "along ⟨110⟩", "saddle_above_the_lowest_form_eV": 4.75}], "neighbours_of_the_moving_atom": {"at_the_limiting_saddle": "2 Ti at 1.87 Å and 1 Ta at 2.61 Å", "nearest_other_atom_there": "Ti at 2.64 Å", "nearest_Ti_there_had_they_not_moved": "1.54 Å", "nearest_Ti_when_it_is_on_its_lattice_site": "5 at 2.17 Å"}, "size_correction_in_the_barrier_eV": -0.09, "by_the_learned_potential_alone": {"barrier_eV": 3.89, "energies_along_the_limiting_hop_without_size_correction_eV": [0.0, 1.03, 3.03, 3.98, 3.3, 1.44, 0.26], "limiting_hop_bows_by_Å": 0.0}}, "structure": {"cell": {"a": 8.693}, "sites": [["Ti", "4a", 0, 0, 0], ["Ti", "24d", 0, 0.25, 0.25], ["Ta", "4b", 0.5, 0.5, 0.5], ["C", "8c", 0.25, 0.25, 0.25], ["C", "24e", 0.2489, 0, 0]], "relaxed_in": "r²SCAN", "starting_structure": "an ordered model of a disordered alloy, made by putting other elements into a structure from the Materials Project or the Crystallography Open Database and relaxing it with the learned potential PET-OMat"}, "ground_state": {"method": "r²SCAN", "program": "dft", "energy_above_hull_meV_per_atom": 0, "magnetic_order": "none"}, "notes_on_the_results": {"notes": ["As the potential relaxes it, without DFT, the vacancy is lowest at C1. It is 0.31 eV higher at C2.", "On the potential's vacancy and saddle, r²SCAN found forces of 0.22 eV/Å (rms). Relaxing them in r²SCAN moved atoms by up to 0.05 Å. That took 1 step for the vacancy and 1 step for the saddle.", "The potential's own barrier is rough, as any over 3 eV is, since a potential learns few cells that are so squeezed.", "In the supercell the potential has 3.98 eV for the saddle that limits its own easiest path, and on the same structures, with no atom moved, a second potential, PET-OMat, has 3.86 eV.", "The search follows a limited number of forms and hops, and can miss a lower path. Of 7 candidate hops, 3 were followed to a saddle."]}, "run_times": {"this_property": ["The learned potential PET-MAD, relaxations and nudged elastic bands for a vacancy's hops (63 atoms, at least 3 paths, minima and saddles relaxed again with 255 atoms): 5.0 min on 16 vCPUs (Intel Xeon).", "The learned potential PET-MAD, finite-difference Hessian to precondition DFT's steps, 4 runs (63 atoms): 57 to 76 s each on 4 vCPUs (AMD EPYC), summing to 4.5 min.", "r²SCAN single point, 11 runs (63 atoms, 5×5×5 k-mesh): 23 s to 2.5 min each on 16 vCPUs (AMD EPYC), summing to 15 min.", "Together these used 5.7 vCPU-hours."]}}